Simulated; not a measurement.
{"step": "NiCl* + H* → Ni* + HCl*", "face": "δ-Ni₂Si(100)", "about": "Part of a network of reactions for the thermal atomic layer deposition of Ni2Si on itself. The slab was cut from the crystal at rev-vdW-DF2's lattice (a = 5.016, b = 3.715, c = 7.040 Å), and is 6.9 Å thick, with its lowest 44% of atoms held and Ni outermost. In rev-vdW-DF2 it had the lowest surface energy, by only 1 to 3%, of 57 endings of 9 low-index faces that aren't polar, each in its smallest cell, at chemical potentials midway between those of the film's equilibria with its two neighbouring solids. In rev-vdW-DF2's tests of this slab with Cl, CO and an adatom, a finer k-mesh than the energies' moved an energy of adsorption by up to 0.007 eV (0.5%), a wider cell (where the site was the same) by 0.009 eV (0.7%), and more held layers by 0.07 eV (5.0%), where the percentages are of those energies' mean size. The film is taken to be this form of the crystal, though it may grow in another, or be amorphous.", "method": "Plane-wave PAW DFT in our DFT code. rev-vdW-DF2 made the structures and vibrations, from starts that learned potentials proposed, and r²SCAN+rVV10, optB88-vdW and RPBE are single points on those structures. optB88-vdW is close kin to rev-vdW-DF2, so their agreement shows little, and RPBE has no dispersion, so it binds large fragments too weakly. A star marks what is adsorbed. Each fragment is alone in its cell on a clean face, where a film that grows is crowded and rough. Energies are electronic, with no zero-point energy unless they say so. The slab is Ni48Si24, with its lowest 32 atoms held, in a cell of 1.05 nm² by 22.5 Å, with a dipole correction. Its k-mesh is 2×2 shifted for structures and 3×3 for energies, which are extrapolated from a Gaussian smearing of 0.2 eV. Each energy had a search for lower electronic states. rev-vdW-DF2's also tested for a magnet, and the other methods have spin only where it found one. Wavenumbers are with the slab held still, so by the reduced mass the stretch of a bond to one of its atoms is too low, by up to about half where that atom is much the lighter. Reactants and products are each at their lowest found, and apart, from runs that aren't among those timed here. Atoms count as bonded within 1.22 times the sum of their covalent radii plus 0.1 Å, and hollows of different stacking aren't told apart.", "search": "The learned potential PET-MAD began 18 scans and 40 guesses with the bonds half made, and refined the lowest, which it also tried at 24 other places. Another learned potential climbed from 32 copies of the lowest tops. DFT tried 2 of the lowest paths, and a lower one may exist. Moves between sites and conformers are taken to be faster than the step. One calculator jumped between all these structures, which is the likely cause of any warning on its trajectory's energy.", "known_errors": ["Against 15 barriers of small molecules on Ru, Rh, Ir and NiAl, derived from measurements (three are those of functionals that match molecular beams, one of them RPBE), the mean absolute error was 0.41 eV (46% of the mean size) in rev-vdW-DF2, 0.50 (55%) in r²SCAN+rVV10, 0.35 (39%) in optB88-vdW and 0.16 (18%) in RPBE. On average rev-vdW-DF2 put the 7 from the gas 0.56 eV (77%) too low, the 5 splittings on the surface 0.29 eV (31%) too low and the 3 recombinations 0.28 eV (22%) too high. In rev-vdW-DF2, 29 differences between them of over 0.2 eV (0.87 on average) were 58% off, and 86% had the right sign. So rev-vdW-DF2 missed our pass mark (0.2 eV and 25%, with differences under 50% off and 85% right in sign). RPBE met it. Trends between faces are barely tested. No measured case had a halogen, a precursor or a large ligand, or was on Mo or a silicide.", "In all 26 whole reactions that were checked against tabulated enthalpies (of metal halides, carbonyls and RuO₄), all four methods put the way from the gaseous precursor to the film too far uphill, by a mean 1.6 to 1.9 eV a molecule (47% to 57% of the mean size). Their spread doesn't show this error, and how it's shared among the steps is unknown.", "A random 162 steps were searched again on PET-MAD alone, about three times as hard and from another seed. In rev-vdW-DF2 its top was over 0.1 eV lower (about 14% of a typical barrier) in 24, and that much higher in 11. Only 10 of the lower ones were converged saddles that lead to the products, and those were at most 0.5 eV lower.", "As a test of the program alone, VASP made r²SCAN+rVV10 single points on the same structures for 1099 steps of smaller fragments without spin. Its barriers differed from our DFT code's by a mean 0.004 eV (0.6% of their mean size), and by at most 0.03."], "outcome": "The top is a saddle that was converged on DFT's forces, with a negative curvature along its mode. DFT relaxations from its two sides gave the structures before and after it. Those could stop at 0.05 eV/Å, so either may be a shelf and no true minimum. The saddle's mode hardly changes the reacting Ni–Cl or Cl–H distance, so it's mainly another motion, such as a turn, a slide or an approach to the slab.", "top_above_the_reactants_eV": {"rev-vdW-DF2": 1.29, "r²SCAN+rVV10": 1.47, "optB88-vdW": 1.21, "RPBE": 1.1, "range": "0.37 eV, 29% of their mean size (0.26 eV without RPBE)"}, "reaction_energy_eV": {"rev-vdW-DF2": 1.19, "r²SCAN+rVV10": 1.38, "optB88-vdW": 1.09, "RPBE": 1.01, "range": "0.37 eV, 32% of their mean size (0.29 eV without RPBE)", "signs": "agree"}, "rates": {"about": "By transition-state theory, at kT/h over the highest in free energy of the top and the two sides, with no tunnelling, diffusion or count of equivalent paths. Where two fragments meet, a constant is per site, and is to be multiplied by both coverages. The adsorbate's atoms vibrate harmonically on a rigid slab, with imaginary modes and those under 50 cm⁻¹ raised to that, which understates the entropy of what is loosely bound.", "°C": [200, 300, 400], "forward": {"rev-vdW-DF2_zero_point_change_to_the_top_eV": -0.03, "rev-vdW-DF2_prefactor_over_the_top_at_300_°C_per_s": "4.0e+13", "log10_rate_constant_per_s": {"rev-vdW-DF2": [0.2, 2.6, 4.3], "r²SCAN+rVV10": [-1.8, 0.9, 2.9], "optB88-vdW": [1.0, 3.3, 4.9], "RPBE": [2.1, 4.2, 5.6], "range": [3.9, 3.3, 2.7], "range_without_RPBE": [2.8, 2.4, 2.0]}}, "backward": {"rev-vdW-DF2_zero_point_change_to_the_top_eV": -0.06, "rev-vdW-DF2_prefactor_over_the_top_at_300_°C_per_s": "2.9e+12", "log10_rate_constant_per_s": {"rev-vdW-DF2": [12.0, 12.1, 12.2], "r²SCAN+rVV10": [12.1, 12.2, 12.3], "optB88-vdW": [11.8, 11.9, 12.0], "RPBE": [12.1, 12.2, 12.2], "range": [0.3, 0.3, 0.3], "range_without_RPBE": [0.3, 0.3, 0.3]}}}, "in_rev-vdW-DF2": {"apart": {"NiCl*": "Ni to 2 Ni and 2 Si; Cl to 2 Ni", "H*": "H to 2 Ni", "Ni*": "Ni to 4 Ni and 3 Si", "HCl*": "Cl to 1 Ni"}, "along_the_path": {"before": {"eV_against_the_top_on_the_structures_mesh": -1.17, "parting_Ni1–Cl2_Å": 2.22, "forming_Cl2–H3_Å": 3.1, "bonded": "Ni to 3 Ni and 2 Si; Cl to 1 Ni; H to 2 Ni"}, "top": {"eV_against_the_top_on_the_structures_mesh": 0.0, "parting_Ni1–Cl2_Å": 4.49, "forming_Cl2–H3_Å": 1.39, "bonded": "Ni to 4 Ni and 3 Si; Cl to 1 Ni; H to 1 Ni"}, "after": {"eV_against_the_top_on_the_structures_mesh": -0.07, "parting_Ni1–Cl2_Å": 4.63, "forming_Cl2–H3_Å": 1.35, "bonded": "Ni to 4 Ni and 3 Si; Cl to 1 Ni"}}, "at_the_top": {"bonds_to_the_slab_Å": {"Ni1–Si(s)": [2.31, 2.31, 2.55], "Ni1–Ni(s)": [2.35, 2.5, 2.5, 2.69], "Cl2–Ni(s)": [2.4], "H3–Ni(s)": [1.83]}, "own_bonds_Å": {"Cl2–H3": 1.39}, "bader_charge_e": -0.18, "bader_charges_e": {"Ni1": -0.09, "Cl2": -0.32, "H3": 0.22}, "work_function_eV": {"clean": 4.95, "with_it": 4.93}, "d_band_centre_of_the_bonded_atoms_when_clean_eV": -1.64, "largest_move_of_a_slab_atom_Å": 0.42, "wavenumbers_cm-1": "141i 50 54 134 136 189 207 436 1850", "structure_Å": "Ni1 0.00 0.00 0.33; Cl2 0.85 3.84 2.50; H3 0.60 4.78 1.52; Ni(s) -0.16 -0.17 -2.01; Ni(s) 1.49 1.58 -1.26; Si(s) -1.71 -1.81 -0.22; Si(s) 2.06 -0.58 -0.53; Si(s) -0.68 2.02 -0.56; Ni(s) 0.45 -2.23 -0.71; Ni(s) -2.25 0.32 -0.71; Ni(s) 0.88 3.65 0.11"}}, "run_times": ["a search for a fragment's poses with the learned potential PET-MAD (74 atoms): 105 s on 16 vCPUs (AMD EPYC).", "a search for a step's saddles with the learned potential PET-MAD (75 atoms): 1,495 s on 16 vCPUs (AMD EPYC).", "rev-vdW-DF2 search for a saddle and its ends in our DFT code, with the learned potential PET-MAD choosing the steps (75 atoms): 763 s on 16 vCPUs (AMD EPYC).", "rev-vdW-DF2 relaxation of a slab in our DFT code (72 atoms): 23 s on 16 vCPUs (AMD EPYC).", "rev-vdW-DF2 single point on a slab in our DFT code, with a search for lower electronic states, 3 runs (72 to 75 atoms): 21 to 714 s each on 16 vCPUs (AMD EPYC, Intel Xeon).", "r²SCAN+rVV10 single point on a slab in our DFT code, with a search for lower electronic states, 2 runs (72 to 75 atoms): 89 to 112 s each on 16 vCPUs (AMD EPYC).", "optB88-vdW single point on a slab in our DFT code, with a search for lower electronic states, 2 runs (72 to 75 atoms): 32 to 42 s each on 16 vCPUs (AMD EPYC).", "RPBE single point on a slab in our DFT code, with a search for lower electronic states, 2 runs (72 to 75 atoms): 26 to 100 s each on 16 vCPUs (AMD EPYC, Intel Xeon).", "searches for saddles and their ends with a learned potential, and not DFT (75 atoms): 34 s on one shared H100.", "rev-vdW-DF2 force constants of an adsorbate by finite differences in our DFT code (75 atoms): 214 s on 16 vCPUs (AMD EPYC)."]}